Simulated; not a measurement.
{"formula": "LaY2Pt4", "space_group": "Immm", "property": "optical response and colour of a metal", "method": {"name": "r²SCAN", "program": "dft", "known_error": "In our tests on 21 metals, its reflectance near 633 nm missed the measured one by 4 percentage points in the median, but by 19 to 28 in copper, TiN and AuAl₂, and in an earlier test by 38 in VN."}, "notes": ["The spectrum is that of independent particles, without local fields or spin–orbit coupling. The free electrons' damping isn't calculated, but taken as 0.1 eV. The transitions between bands are smeared by 0.1 eV, and their lifetimes, which would smooth peaks and dips, are left out.", "A reflectance is a flat surface's at normal incidence, and the colour is that of its mirror reflection in daylight. They and ε are means over polarisations. The film is free-standing and has that mean ε, and the sunlight is AM1.5G. The sphere is far smaller than the wavelength, and a value for a range is a mean over photon energy. The dip is the lowest clear local minimum from 390 to 750 nm, and its place is only rough.", "r²SCAN misplaces the f levels of La, so the transitions from or to them are unreliable.", "The lowest plasmon is taken as the first energy at which ε₁ rises through zero with an ε₂ under 2, or under 5 if that zero is sharp. The strongest peak of energy loss can lie far higher. Over 8 eV ε₁ often grazes zero, so the plasmon can be many eV wide, and another zero could have counted. Its energy hasn't been tested against measurement."], "values": {"unscreened_plasma_energy_of_free_electrons_eV": 3.51, "least_unscreened_plasma_energy_over_polarisations_eV": 3.0, "polarisation_of_plasmon_and_onset": "along b", "lowest_plasmon_eV": 11.17, "interband_onset_eV": null, "reflectance_percent": {"450 nm": 51, "550 nm": 46, "633 nm": 42, "650 nm": 41}, "permittivity_at_633_nm": {"ε1": 8.2, "ε2": 14}, "dip_in_reflectance": {"wavelength_nm": 690, "reflectance_percent": 40}, "interband_ε2": {"0.5 eV": 57, "0.75 eV": 40, "1 eV": 29, "1.25 eV": 17, "1.5 eV": 14, "2 eV": 15, "3 eV": 18, "5 eV": 7.4}, "colour_CIELAB": {"L*": 73, "a*": -1, "b*": -5, "C*": 5}, "sunlight_absorbed_by_an_opaque_piece_percent": 48, "daylight_through_a_10_nm_film_percent": 26, "width_of_hyperbolic_range_eV": 0.0, "absorption_of_a_small_sphere_in_water_um2_per_um3": {"400 to 700 nm": 11, "700 to 1350 nm": 7.9}, "mean_interband_ε2_from_800_to_2500_nm": 29}, "structure": {"cell": {"a": 3.928, "b": 4.237, "c": 18.94}, "sites": [["La", "2a", 0, 0, 0], ["Y", "4j", 0.5, 0, 0.3114], ["Pt", "4i", 0, 0, 0.4302], ["Pt", "4j", 0.5, 0, 0.1602]], "relaxed_in": "r²SCAN", "starting_structure": "a guess, made by putting other elements into another crystal's structure, and relaxing or resizing it with learned potentials"}, "ground_state": {"method": "r²SCAN", "program": "dft", "energy_above_hull_meV_per_atom": 9, "magnetic_order": "none"}, "notes_on_the_results": {"notes": ["The free electrons' plasma energy is 3.51 eV (3.5 along a, 3.9 along b and 3.0 along c). The plasmon is given for light polarised along b, where the crystal conducts best. That polarisation's ε₁ first rises through zero at 0.71 eV, but with an ε₂ of 32 that is too damped to count as a plasmon. The lowest zero that is sharp, or has little loss, is the plasmon at 11.17 eV.", "Up to 8 eV, the mean ε₂ of the transitions between bands has a local peak of 20 at 2.7 eV. For light polarised along b, the ε₂ of the transitions between bands is already over 1 at 0.3 eV, the lowest energy that is looked at, so no onset is given. A clear window, in which it stays under 1 just above the plasmon, is looked for only where the plasmon lies under 5 eV.", "At 633 nm, by axis, ε is 9.0 + 9.4i along a, 8.0 + 16i along b and 7.7 + 17i along c. Depending on the polarisation, it reflects 36% along a, 45% along b and 46% along c, a contrast of 10 points.", "Between 0.5 and 5 eV, a small sphere of it in water absorbs with its most prominent peak at 1.59 eV, where its cross-section for each volume is 11 μm² per μm³ and ε is 0.48 + 12i for the polarisation that absorbs most. By 5 eV that cross-section has risen further, to 69. The sphere's plasmon needs ε₁ near −3.5 and a small ε₂.", "From 2.68 eV to 3.51 eV, ε₁ is negative for one polarisation and positive for another, and that is the widest of several such stretches. But to count as hyperbolic it has to be larger in size than ε₂ in both, and no such range is 0.05 eV wide. Within that stretch it comes nearest at 2.96 eV, where ε is 4.0 + 18i along a, −4.9 + 21i along b and 1.8 + 16i along c."]}, "run_times": {"this_property": ["r²SCAN single point with independent-particle optics (7 atoms, 400 k-points, 141 bands, k·p interpolation between the k-points): 87 s on 4 vCPUs (AMD EPYC)."]}}